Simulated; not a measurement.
{"formula": "RbPbAlTe3", "space_group": "Cmcm", "property": "relaxed structure and formation energy", "method": {"name": "r²SCAN+rVV10", "program": "dft"}, "notes": ["A learned potential took the relaxation's first steps, and DFT finished it. No distortion of lower symmetry was looked for, except any that an order of spins or orbitals brings, so the crystal may be unstable against one.", "The values with spin–orbit coupling rest on a further run, with no atom moved. All the others leave it out. In our tests on four compounds of Pb, formation energies lay 0.12 eV per atom below measured enthalpies on average without the coupling, and 0.03 below with it.", "The hull is built from a list of measured and predicted phases of these elements, in the same method. Most of those were relaxed by a learned potential and then loosely by DFT, which in a few left the potential's cell as it was.", "Without spin–orbit coupling, which lowers free atoms of Tl, Pb, Bi and Po, the cohesive energy is too high.", "A label such as Te1 counts that element's sites, in the structure's order.", "The formation energy is relative to bcc Rb, fcc Pb, fcc Al and trigonal Te.", "Our list of phases has no other structure of this formula, so none was compared.", "Without spin–orbit coupling, the gap in r²SCAN+rVV10 of a compound of Pb, Bi or Po can be far wider than the real one, as it is in PbTe and Bi₂Te₃.", "With spin–orbit coupling a gap in r²SCAN+rVV10 is usually too narrow, so it needn't be nearer the real one than the gap without."], "structure": {"cell": {"a": 4.44, "b": 16.053, "c": 12.272}, "sites": [["Rb", "4c", 0, 0.2627, 0.25], ["Pb", "4a", 0, 0, 0], ["Al", "4c", 0, 0.5505, 0.25], ["Te", "4c", 0, 0.9467, 0.25], ["Te", "8f", 0, 0.3639, 0.5717]], "relaxed_in": "r²SCAN+rVV10", "before_relaxation": {"source": "a calculated one from the Open Quantum Materials Database", "space_group": "Cmcm", "cell": {"a": 4.492, "b": 16.482, "c": 12.491}, "sites": [["Rb", "4c", 0, 0.2601, 0.25], ["Pb", "4a", 0, 0, 0], ["Al", "4c", 0, 0.5492, 0.25], ["Te", "4c", 0, 0.9479, 0.25], ["Te", "8f", 0, 0.3669, 0.574]]}}, "values": {"formation_energy_eV_per_atom": -0.766, "energy_above_hull_meV_per_atom": 41, "cohesive_energy_eV_per_atom": 3.3, "band_gap_eV": 0.94, "gap_is_direct": false, "least_direct_gap_eV": 1.2, "density_g_per_cm3": 5.33, "volume_Å3_per_atom": 36.45, "magnetic_order": "none", "formation_energy_with_spin_orbit_eV_per_atom": -0.727, "band_gap_with_spin_orbit_eV": 0.72, "least_direct_gap_with_spin_orbit_eV": 0.94, "dimensions_of_bonding": 3, "is_polar": false, "nearest_neighbours_Å": {"Al–Te": 2.58, "Pb–Te": 3.19, "Rb–Te": 3.69}, "neighbours": {"Rb": "8 Te (2 at 3.69, 4 at 3.72 and 2 at 4.27 Å) and 2 Al at 4.07 Å [1 more Te at 5.07 Å]", "Pb": "6 Te (2 at 3.19 and 4 at 3.24 Å) [PbTe₆ octahedron, angles 85 to 95°]", "Al": "4 Te (2 at 2.58 and 2 at 2.78 Å) [AlTe₄ tetrahedron, angles 106 to 116°]", "Te1": "2 Al at 2.78 Å (106° apart), 2 Pb at 3.19 Å and 2 Rb at 3.69 Å", "Te2": "1 Al at 2.58 Å, 2 Pb at 3.24 Å and 3 Rb (2 at 3.72 and 1 at 4.27 Å)"}, "shortest_distances_of_other_pairs_Å": {"Pb–Al": 3.87}, "lowest_mixture_of_other_formulas": [{"formula": "RbAlTe2", "space_group": "C2/c", "share_of_atoms": 0.667, "formation_energy_eV_per_atom": -0.967, "structure_is_from": "Alexandria"}, {"formula": "PbTe", "space_group": "Fm-3m", "share_of_atoms": 0.333, "formation_energy_eV_per_atom": -0.489, "structure_is_from": "the Materials Project"}], "energy_above_that_mixture_meV_per_atom": 41}, "notes_on_the_results": {"notes": ["Through its 6 Te, Pb shares edges with 2 Pb and 4 Al, and corners with 2 Pb (Pb–Te–Pb 149°). Through its 4 Te, Al shares edges with 4 Pb, and corners with 2 Al (Al–Te–Al 106°). That count leaves out Rb.", "No moments survive from a start with parallel spins.", "The band gap is indirect, from a point near k = (0.18, 0, 0) to the zone-boundary point k = (0, 1, 0). The least direct gap lies at a point near k = (0.13, 0, 0). Here k is in the reciprocal axes of the conventional cell."], "on_the_method": {"known_error": "On compounds with a large volume per atom in our tests, it missed measured formation enthalpies by 0.06 eV per atom and volumes by 1.7% on average. Its competing phases and elements may have used any of our builds. Put on one zero, their energies agreed within 0.13 meV per atom in nine of ten, but about one magnetic run in fifty ended in another state."}}, "run_times": {"relaxation_and_ground_state": ["The learned potential PET-MAD, first guess at the structure, which DFT may not use (12 atoms): 11 s on 4 vCPUs (Intel Xeon).", "r²SCAN+rVV10 single point, 2 runs (12 atoms, 24 k-points): 13 s and 26 s (spin-polarised) on 4 vCPUs (Intel Xeon).", "r²SCAN+rVV10 relaxation, 2 runs (12 atoms): 20 s (24 k-points, 7 steps) and 20 s (96 k-points, 6 steps) on 16 vCPUs (Intel Xeon).", "r²SCAN+rVV10 single point with band energies, 2 runs (12 atoms, 81 k-points): 10 s (bands at 31 k-points) and 25 s (bands at 83 k-points) on 16 vCPUs.", "r²SCAN+rVV10+SOC single point with band energies, 2 runs (12 atoms, 24 k-points): 25 s (bands at 13 k-points) and 38 s (with a search for the band edges over many further k-points) on 16 vCPUs (Intel Xeon).", "Together these used 40 vCPU-minutes."]}}